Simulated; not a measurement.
{"material": "amorphous La₂Hf₂O₇", "defect": "interstitial H", "method": "These results are calculated by density functional theory, in the hybrid HSE06 unless a key names another functional. The film is modelled by 6 periodic cells, with no surface, which were chosen from 8 for a low energy and a wide gap. First the learned potential PET-MAD-S 1.6 quenched them from the melt at about 80 K/ps, with springs to keep hot anions from pairing. r²SCAN then aged each by keeping whichever of over 100 local disturbances lowered it, and r²SCAN+rVV10 relaxed it to zero stress. Plain r²SCAN then relaxed its atoms once more. Each site is a random hollow of a cell. The film only relaxes about the defect, and isn't melted or annealed with it, so an impurity that was there during growth may be bonded otherwise. The search can move the defect by a bond or more, and to another place at each charge. Our plane-wave PAW DFT code relaxed each charge at fixed volume and spin, first in r²SCAN (500 eV) from distorted starts and from the neighbouring charges' structures, and then in HSE06 (450 eV) from the best of those, at Γ. Spin–orbit coupling and zero-point motion are left out. Charged cells have Kumagai and Oba's correction, and vertical levels that of Gake et al., both in our own code, with the film's dielectric constants from perturbation theory in r²SCAN, at Γ in one to three of its cells.", "known_error": "In our tests, mostly on vacancies, H and main-group guests in oxides and nitrides, a site's thermodynamic level in HSE06 moved by 0.05 eV in VASP at the same structures (root mean square), by 0.2 in a cell four times as large, and by 0.2 with 60% more starts, which moved a mean of six sites by 0.1. Most hardly moved, and a few by 1 eV or more. Those starts moved HSE06's vertical levels by 0.4 eV, and formation energies in both HSE06 and r²SCAN by 0.2, apart from two sites in Si₃N₄. Where we compared them, HSE06's gaps of such cells lay from about 1.5 eV under measured ones (SiO₂ and AlN) to about 1 over (Nb₂O₅), so whether a level near an edge is in a real film's gap isn't settled.", "check_against_measurements": "In HSE06, eleven vertical levels in amorphous oxides were 0.9 eV from measured absorption, photoemission and detrapping energies (root mean square), which misses our bar of 0.6, though an absorption also has the attraction that these leave out. The error in a change was 1.2 eV, against 2.1 for predicting none. HSE06's thermodynamic levels in two silicate glasses failed against redox potentials in melts: under 80% of pairs were in order, and changes were worse than predicting none. A melt compensates each charge and these cells don't, and the errors follow the defect's charge, by about 1 eV for each unit.", "definitions": "A level is the Fermi level at which two relaxed charges are equal in energy, whatever barrier lies between them. A vertical level keeps the atoms of its first charge, and has no attraction between electron and hole. Each method's edges are its own highest filled and lowest empty levels of the same cell with nothing added. They can be tail states, and they and the film's own traps can lie on the miscoordinated atoms that a fast quench leaves. U is the level at which a charge gains an electron less that at which it loses one. It is given only at sites where every carrier is on or beside the defect, so its mean needn't be the difference of the mean levels. A carrier counts as spread if under about half of it lies in a sphere of 15 atoms' volume. So small a cell can't hold a shallow, hydrogen-like state. A state with no unpaired electron is spin-restricted. Each method has its own state of each charge, which is the lowest that it found, except that one with a spread carrier has to be 0.7 eV lower to count, and one with a carrier trapped elsewhere 0.5 eV. Charges that weren't tried can be lower, as the film itself can trap further carriers. A bond is any contact within 0.45 Å of the covalent radii's sum that no third atom bridges at over 80°. Formation energies have the Fermi level at the method's own valence edge, and exchange atoms with H₂ molecules. They leave out what the glass itself gained, where undoing the defect shows a gain. An atom's spin or share is that in its Voronoi cell.", "charges_tried": ["+1", "0", "−1"], "site": "6 of 6", "place_angstrom": [3.1, 4.54, 0.27], "the_host_cells_atoms_by_number_of_bonds_in_r2scan": {"Hf": {"5": 4, "6": 14, "7": 2}, "La": {"6": 4, "7": 9, "8": 5, "9": 2}, "O": {"2": 1, "3": 21, "4": 42, "5": 6}}, "structure_before_relaxing_made_from_the_r2scan_host": {"lattice_angstrom": [[11.973, 0.012, -0.016], [0.012, 11.508, 0.212], [-0.016, 0.212, 11.864]], "positions_angstrom": {"Hf1": [10.9, 8.78, 0.99], "Hf2": [3.92, 0.86, 1.84], "Hf3": [9.45, 5.46, 1.8], "Hf4": [9.27, 10.2, 3.89], "Hf5": [8.65, 1.18, 5.83], "Hf6": [4.25, 6.59, 11.87], "Hf7": [7.17, 8.14, 1.82], "Hf8": [6.09, 4.37, 1.38], "Hf9": [9.15, 7.22, 5.05], "Hf10": [11.03, 8.84, 9.64], "Hf11": [0.16, 7.12, 3.67], "Hf12": [0.61, 10.91, 2.6], "Hf13": [4.72, 2.57, 11.09], "Hf14": [8.32, 10.14, 11.08], "Hf15": [2.32, 0.95, 8.49], "Hf16": [7.51, 0.7, 1.78], "Hf17": [5.43, 7.11, 8.13], "Hf18": [0.5, 5.85, 0.44], "Hf19": [10.63, 4.83, 9.7], "Hf20": [2.55, 6.43, 5.72], "La21": [7.87, 6.75, 10.68], "La22": [3.52, 3.91, 7.59], "La23": [8.17, 9.4, 7.57], "La24": [10.73, 2.1, 3.0], "La25": [4.81, 10.02, 10.86], "La26": [6.11, 0.85, 8.06], "La27": [2.03, 1.14, 5.18], "La28": [2.38, 4.13, 2.82], "La29": [5.77, 9.95, 4.69], "La30": [3.11, 8.36, 2.64], "La31": [7.88, 4.62, 7.47], "La32": [3.19, 9.53, 7.08], "La33": [0.95, 2.59, 11.42], "La34": [10.92, 1.36, 8.3], "La35": [1.48, 6.65, 9.14], "La36": [11.65, 9.63, 6.37], "La37": [8.36, 2.73, 11.12], "La38": [5.54, 2.18, 4.71], "La39": [11.76, 4.17, 5.85], "La40": [5.72, 6.07, 4.36], "O41": [1.28, 5.56, 4.44], "O42": [7.33, 2.75, 6.08], "O43": [3.36, 7.13, 7.6], "O44": [3.71, 10.76, 5.29], "O45": [0.57, 4.78, 10.4], "O46": [0.65, 4.05, 1.26], "O47": [6.18, 4.0, 3.33], "O48": [9.81, 8.0, 6.74], "O49": [10.39, 4.13, 7.82], "O50": [10.37, 5.54, 11.78], "O51": [1.6, 6.52, 2.13], "O52": [5.59, 8.24, 2.98], "O53": [10.62, 2.73, 10.26], "O54": [3.95, 7.62, 4.88], "O55": [0.37, 1.1, 1.44], "O56": [0.27, 11.3, 4.45], "O57": [4.21, 1.91, 6.73], "O58": [7.97, 4.56, 0.73], "O59": [7.68, 6.02, 5.65], "O60": [5.67, 0.47, 2.84], "O61": [3.89, 11.07, 8.88], "O62": [7.95, 8.91, 4.85], "O63": [5.5, 5.18, 7.59], "O64": [4.57, 0.56, 11.78], "O65": [6.98, 10.54, 9.57], "O66": [6.76, 0.09, 5.89], "O67": [8.96, 8.67, 9.75], "O68": [10.04, 4.19, 3.05], "O69": [8.24, 6.74, 2.93], "O70": [0.88, 0.83, 9.75], "O71": [9.0, 8.17, 0.66], "O72": [8.63, 1.03, 7.84], "O73": [10.56, 8.61, 4.11], "O74": [3.9, 8.3, 0.52], "O75": [3.51, 2.04, 3.46], "O76": [5.0, 4.6, 11.41], "O77": [1.57, 5.28, 7.17], "O78": [6.25, 2.41, 9.78], "O79": [0.03, 8.04, 11.41], "O80": [7.87, 0.39, 11.73], "O81": [1.45, 2.37, 7.29], "O82": [3.27, 2.47, 9.64], "O83": [7.38, 6.99, 8.41], "O84": [0.79, 8.71, 8.48], "O85": [0.81, 2.84, 4.17], "O86": [2.38, 6.3, 11.37], "O87": [0.66, 8.92, 2.25], "O88": [4.34, 5.53, 1.93], "O89": [7.73, 10.12, 2.48], "O90": [8.55, 4.74, 9.77], "O91": [3.21, 2.45, 0.76], "O92": [10.98, 6.78, 9.23], "O93": [10.46, 10.18, 11.24], "O94": [8.55, 0.73, 3.67], "O95": [9.59, 10.79, 5.82], "O96": [1.53, 11.2, 7.26], "O97": [5.04, 7.38, 10.07], "O98": [10.53, 10.5, 2.21], "O99": [6.37, 6.52, 0.77], "O100": [2.69, 10.86, 2.4], "O101": [8.95, 1.99, 1.43], "O102": [11.03, 6.82, 1.89], "O103": [10.78, 6.1, 4.76], "O104": [10.59, 10.38, 8.38], "O105": [6.18, 2.34, 0.9], "O106": [5.63, 8.85, 7.11], "O107": [10.41, 2.08, 5.74], "O108": [6.72, 9.26, 11.9], "O109": [1.3, 8.08, 5.16], "O110": [3.8, 4.85, 5.26], "H111": [3.1, 4.54, 0.27]}}, "gap_in_hse06_ev": 5.37, "gap_in_r2scan_ev": 4.3, "levels": [{"charges": "+1/0", "above_valence_edge_in_hse06_ev": 4.57, "below_conduction_edge_in_hse06_ev": 0.8, "above_valence_edge_in_r2scan_ev": 3.73, "notes_on_hse06": ["Here a carrier lies mainly on the film's atoms beyond the defect's first neighbours at charge 0, in a trap that the film has anyway or that the defect made."]}, {"charges": "0/−1", "above_valence_edge_in_hse06_ev": 2.81, "below_conduction_edge_in_hse06_ev": 2.56, "above_valence_edge_in_r2scan_ev": 1.99, "notes_on_hse06": ["Here a carrier lies mainly on the film's atoms beyond the defect's first neighbours at charge 0, in a trap that the film has anyway or that the defect made."]}, {"charges": "+1/−1", "above_valence_edge_in_hse06_ev": 3.69, "below_conduction_edge_in_hse06_ev": 1.68, "above_valence_edge_in_r2scan_ev": 2.86}], "vertical_levels": [{"from_charge": "−1", "to_charge": "0", "above_valence_edge_in_hse06_ev": 0.14, "below_conduction_edge_in_hse06_ev": 5.23}], "gained_by_the_glass_itself_in_hse06_ev": 0.45, "gained_by_the_glass_itself_in_r2scan_ev": 0.42, "states_in_hse06": [{"charge": "+1", "unpaired_electrons": 0, "carriers": "on or beside the defect", "lowest_of_the_charges_tried_at_fermi_levels": "below 3.69 eV", "formation_energy_in_hse06_ev": -3.34, "formation_energy_in_r2scan_ev": -2.5, "correction_included_in_hse06_ev": 0.03, "bonds_of_the_added_H": "O at 0.97, Hf at 2.44 Å", "other_minima": [{"uncorrected_energy_over_this_in_hse06_ev": 0.12, "unpaired_electrons": 0}], "unpaired_electrons_tried_in_either_method": [0], "starts": {"HSE06": 4, "r²SCAN": 29}, "largest_force_ev_per_angstrom": 0.023, "relaxed_positions_of_atoms_that_moved_over_0.15_angstrom": {"Hf1": [10.8, 8.69, 1.16], "Hf6": [4.17, 6.64, 11.62], "Hf8": [6.02, 4.5, 1.37], "Hf11": [0.1, 7.34, 3.75], "Hf14": [8.32, 10.33, 10.87], "Hf17": [5.28, 7.0, 8.13], "Hf18": [0.35, 5.79, 0.19], "Hf20": [2.55, 6.62, 5.56], "La22": [3.45, 3.99, 7.35], "La23": [8.05, 9.29, 7.5], "La28": [2.57, 4.08, 2.83], "La30": [3.25, 8.18, 2.52], "La35": [1.48, 6.6, 8.97], "La36": [11.65, 9.75, 6.59], "La40": [5.8, 6.04, 4.59], "O41": [1.84, 6.35, 3.56], "O43": [3.26, 7.28, 7.43], "O44": [3.79, 10.88, 5.4], "O46": [0.92, 4.24, 1.23], "O47": [5.86, 4.1, 3.31], "O50": [10.36, 5.36, 11.79], "O51": [2.23, 6.35, -0.5], "O54": [4.0, 7.8, 4.86], "O55": [0.46, 1.15, 1.59], "O56": [0.41, 11.25, 4.5], "O57": [4.28, 1.97, 6.59], "O59": [7.9, 5.83, 5.66], "O63": [5.51, 5.31, 6.99], "O65": [6.95, 10.61, 9.41], "O66": [6.84, -0.07, 5.98], "O69": [8.09, 6.62, 3.04], "O71": [9.11, 7.62, 0.9], "O73": [10.31, 8.46, 3.72], "O77": [1.48, 5.39, 6.87], "O79": [-0.08, 8.09, 11.55], "O83": [7.25, 6.83, 8.39], "O85": [0.9, 3.04, 4.24], "O86": [3.88, 5.53, 9.25], "O88": [4.13, 5.71, 1.72], "O93": [10.29, 10.07, 11.43], "O97": [5.2, 7.64, 10.07], "O102": [11.33, 6.62, 1.91], "O103": [10.94, 6.15, 4.84], "O104": [10.57, 10.46, 8.58], "O108": [7.01, 9.25, 11.82], "O109": [1.1, 8.14, 5.37], "O110": [3.61, 4.94, 5.08], "H111": [4.3, 4.71, -1.98]}}, {"charge": "0", "unpaired_electrons": 1, "carriers": "some trapped elsewhere in the film", "formation_energy_in_hse06_ev": 1.23, "formation_energy_in_r2scan_ev": 1.23, "bonds_of_the_added_H": "O at 0.97, Hf at 2.39 Å", "atoms_with_most_spin": [{"atom": "La25", "spin": 0.19, "from_the_added_atom_angstrom": 5.1, "bonds": "O at 2.28, O at 2.45, O at 2.46, O at 2.48, O at 2.53, O at 2.59 Å"}, {"atom": "La32", "spin": 0.19, "from_the_added_atom_angstrom": 5.5, "bonds": "O at 2.28, O at 2.38, O at 2.41, O at 2.44, O at 2.58, O at 2.89 Å"}, {"atom": "O97", "spin": 0.1, "from_the_added_atom_angstrom": 2.8, "bonds": "Hf at 2.05, Hf at 2.11, La at 2.44, La at 2.59 Å"}], "other_minima": [{"uncorrected_energy_over_this_in_hse06_ev": 0.15, "unpaired_electrons": 1}, {"uncorrected_energy_over_this_in_hse06_ev": 1.53, "unpaired_electrons": 1, "carriers": "on or beside the defect"}], "unpaired_electrons_tried_in_either_method": [1], "starts": {"HSE06": 3, "r²SCAN": 26}, "largest_force_ev_per_angstrom": 0.016, "relaxed_positions_of_atoms_that_moved_over_0.15_angstrom": {"Hf1": [10.8, 8.69, 1.14], "Hf6": [4.2, 6.6, 11.61], "Hf11": [0.09, 7.33, 3.73], "Hf14": [8.29, 10.32, 10.87], "Hf15": [2.34, 1.08, 8.56], "Hf17": [5.27, 7.05, 8.19], "Hf18": [0.36, 5.78, 0.2], "Hf20": [2.52, 6.61, 5.54], "La22": [3.45, 4.05, 7.37], "La23": [8.04, 9.25, 7.5], "La25": [4.89, 9.93, 10.72], "La28": [2.57, 4.04, 2.82], "La29": [5.63, 9.86, 4.77], "La30": [3.25, 8.13, 2.48], "La32": [3.17, 9.61, 7.3], "La36": [11.64, 9.75, 6.55], "La40": [5.77, 6.02, 4.61], "O41": [1.81, 6.32, 3.53], "O43": [3.28, 7.2, 7.36], "O44": [3.77, 10.88, 5.52], "O46": [0.89, 4.21, 1.24], "O47": [5.86, 4.08, 3.33], "O50": [10.35, 5.36, 11.77], "O51": [2.23, 6.32, -0.41], "O54": [3.99, 7.76, 4.8], "O55": [0.49, 1.13, 1.57], "O56": [0.42, 11.24, 4.5], "O57": [4.27, 2.03, 6.61], "O59": [7.88, 5.84, 5.64], "O61": [3.94, 11.28, 8.91], "O63": [5.5, 5.33, 7.05], "O65": [6.95, 10.59, 9.4], "O69": [8.11, 6.62, 3.03], "O71": [9.11, 7.62, 0.88], "O73": [10.31, 8.47, 3.71], "O74": [4.0, 8.29, 0.38], "O77": [1.45, 5.4, 6.88], "O79": [-0.08, 8.09, 11.53], "O83": [7.28, 6.89, 8.32], "O85": [0.9, 3.02, 4.23], "O86": [3.88, 5.59, 9.33], "O88": [4.14, 5.66, 1.72], "O93": [10.28, 10.08, 11.41], "O96": [1.49, 11.3, 7.37], "O97": [5.49, 7.47, 10.18], "O100": [2.75, 10.7, 2.39], "O102": [11.32, 6.62, 1.89], "O103": [10.92, 6.14, 4.82], "O104": [10.57, 10.46, 8.56], "O108": [7.0, 9.23, 11.82], "O109": [1.08, 8.13, 5.35], "O110": [3.6, 4.93, 5.09], "H111": [4.33, 4.71, -1.96]}}, {"charge": "−1", "unpaired_electrons": 0, "lowest_of_the_charges_tried_at_fermi_levels": "above 3.69 eV", "formation_energy_in_hse06_ev": 4.03, "formation_energy_in_r2scan_ev": 3.22, "correction_included_in_hse06_ev": 0.06, "bonds_of_the_added_H": "Hf at 2.22, La at 2.42, La at 2.60 Å", "other_minima": [{"uncorrected_energy_over_this_in_hse06_ev": 2.02, "unpaired_electrons": 0, "carriers": "some trapped elsewhere in the film"}], "unpaired_electrons_tried_in_either_method": [0], "starts": {"HSE06": 3, "r²SCAN": 20}, "largest_force_ev_per_angstrom": 0.027, "relaxed_positions_of_atoms_that_moved_over_0.15_angstrom": {"Hf6": [4.25, 6.56, 11.71], "Hf17": [5.29, 7.01, 8.17], "La40": [5.69, 6.02, 4.58], "O43": [3.27, 7.28, 7.5], "O63": [5.51, 5.27, 7.13], "O83": [7.27, 6.82, 8.44], "O97": [5.17, 7.57, 10.12], "H111": [3.94, 5.41, -2.64]}}]}